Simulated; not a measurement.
{"material": "amorphous La₅₇Ta₃₇Ba₆ oxide", "family": "optical oxide films and glasses", "design": {"base": "La", "second": "Ta", "second_percent": 37, "third": "Ba", "third_percent": 6, "fourth": null, "fourth_percent": 0}, "nominal_atomic_percent": {"Ba": 2.11, "La": 20.07, "O": 64.79, "Ta": 13.03}, "method": "One cell of this glass, which learned potentials quenched from the melt and DFT then relaxed. One cell's values scatter about the glass's. Springs kept the hot anions from pairing. So fast a quench leaves more disorder than a real glass has, and the composition may really crystallise or unmix. VASP then calculated the cells in r²SCAN+rVV10 at one k-point, without spin. A cell counts as relaxed if no force is over 0.15 eV/Å. A learned potential proposes how the ions follow a strain or a field, and directions in which it slides are pinned. That can leave one cell's modulus a fifth too high. The moduli are Voigt's averages, an upper bound. Neighbours are counted within 1.32 times the cation's usual distance to its three nearest anions, and their means are over the cations. The mean bond length averages each kind of bond's median. The formation energy is from the elements' crystals and molecules, whose runs had their own cutoff and k-meshes, with no correction. The electrons' responses are plain r²SCAN's. The spectrum is of independent electrons on a finer mesh, with the empty bands raised by HSE06's shift. Tauc's line is fitted where α is 30,000 to 200,000 per cm, and no gap is given where it ends well below the cells' lowest transitions. The index is at 633 nm, from ε∞ in a finite field, with that spectrum's dispersion.", "check_against_measurements": {"summary": "Against measurements on dense films and bulk glasses of oxides and oxynitrides, this method's mean error, and its root-mean-square error in a change, were: density 1% low and 5% (45 cases); Young's modulus 18% low and 21% (29 cases); index 1% high and 3% (34 cases); dielectric constant κ 3% low and 37% (76 cases); Tauc gap 13% low and 23% (31 cases, and 1 with no value). Over amorphous materials of all sorts, they were 1% high and 2% for 50 bond lengths, and 1% high and 13% for 53 coordination numbers. No formation energy or thermal conductivity was compared.", "properties": {"density": {"bar": "met", "least_change_taken_as_resolved": "12%"}, "Young's modulus": {"bar": "missed, with an error in a change of 21% (23% among films), against a bar of 11% and 64% for predicting no change", "least_change_taken_as_resolved": "26%"}, "refractive index": {"bar": "missed, with an error in a change of 4.1% among films, against a bar of 3.5% and 19% for predicting no change", "least_change_taken_as_resolved": "7%"}, "dielectric constant κ": {"bar": "missed, with an error in a change of 37% (45% among films), against a bar of 15% and 90% for predicting no change", "least_change_taken_as_resolved": "57%"}, "Tauc gap": {"bar": "missed, with an error in a change of 23%, against a bar of 9% and 39% for predicting no change", "least_change_taken_as_resolved": "26%"}, "mean bond length": {"bar": "missed, with an error in a change of 2.7% among films, against a bar of 2% and 22% for predicting no change", "least_change_taken_as_resolved": "4%"}, "mean coordination number": {"bar": "missed, with an error in a change of 13% (15% among films), against a bar of 10% and 69% for predicting no change", "least_change_taken_as_resolved": "17%"}}}, "known_limit": "In the comparison with measurements, five of nine films with much La or Zr had a calculated κ of 1.6 to 1.8 times the measured one, though two of LaLuO₃ had a third too little. So a rise in κ that comes from adding either may not be real.", "atoms_in_the_cell": {"Ba": 2, "La": 19, "O": 63, "Ta": 13}, "density_g_per_cm3": 6.896, "youngs_modulus_gpa": 84.113, "mean_coordination": 6.647, "mean_bond_length_angstrom": 2.343, "formation_energy_ev_per_atom": -3.492, "static_dielectric_constant": 22.718, "refractive_index": 2.04, "tauc_gap_ev": 5.121, "bulk_modulus_gpa": 86.196, "shear_modulus_gpa": 31.447, "electronic_dielectric_constant": 4.03, "hse06_gap_between_levels_at_gamma_ev": 4.97, "failures": [], "structure_from_the_learned_potential": {"cubic_cell_side_angstrom": 11.509, "positions_angstrom": {"Ba": [[2.005, 2.731, 2.853], [5.266, 4.057, 8.426]], "La": [[10.437, 8.999, 1.912], [2.02, 9.686, 9.712], [8.706, 9.846, 5.164], [6.43, 9.826, 8.331], [1.398, 5.817, 8.702], [6.299, 3.843, 3.679], [0.586, 2.405, 6.366], [6.979, 6.571, 5.822], [4.716, 8.002, 10.745], [4.059, 0.444, 0.087], [0.089, 6.854, 4.84], [3.444, 8.494, 6.337], [9.951, 3.798, 9.402], [3.803, 4.553, 0.339], [11.036, 0.584, 0.08], [5.391, 10.967, 3.359], [7.419, 6.036, 11.267], [9.732, 8.281, 9.685], [4.238, 7.314, 3.096]], "O": [[3.213, 5.632, 7.223], [4.793, 10.961, 6.336], [5.281, 4.46, 5.795], [1.132, 5.293, 0.206], [8.191, 4.812, 7.428], [3.227, 6.867, 1.067], [1.602, 0.542, 10.358], [5.258, 5.668, 10.527], [5.231, 1.68, 4.383], [0.109, 2.735, 10.852], [8.099, 3.719, 10.977], [2.126, 10.567, 7.195], [6.021, 7.59, 1.208], [8.724, 7.403, 1.167], [7.382, 7.761, 9.762], [2.214, 3.72, 5.304], [9.047, 8.025, 3.75], [3.35, 9.566, 3.923], [7.459, 2.653, 5.656], [3.196, 0.315, 2.516], [9.695, 2.396, 7.309], [10.314, 8.431, 6.343], [11.428, 9.711, 8.676], [6.24, 8.768, 3.83], [10.494, 6.045, 9.419], [9.563, 11.366, 3.216], [8.011, 2.488, 2.458], [4.154, 11.366, 9.163], [6.01, 3.873, 1.303], [7.082, 11.424, 4.921], [8.778, 10.217, 8.506], [0.109, 8.386, 11.4], [3.416, 9.778, 0.027], [8.399, 4.922, 4.667], [7.394, 0.682, 7.574], [0.76, 9.56, 4.827], [0.714, 10.615, 2.067], [2.243, 1.708, 8.02], [7.251, 8.669, 6.544], [10.507, 11.273, 6.583], [7.591, 9.858, 2.032], [0.604, 3.548, 8.508], [4.817, 1.856, 7.184], [10.011, 1.043, 9.498], [2.751, 2.453, 0.181], [10.997, 2.03, 2.005], [6.214, 0.636, 1.312], [5.701, 2.209, 10.685], [4.288, 8.693, 8.488], [2.896, 4.039, 9.691], [3.978, 4.855, 3.375], [9.365, 10.133, 11.489], [2.255, 7.365, 10.241], [10.854, 4.755, 6.111], [1.249, 7.919, 7.078], [10.138, 2.495, 4.721], [0.569, 7.292, 2.359], [1.444, 0.791, 4.558], [6.363, 10.291, 10.78], [4.763, 6.923, 5.359], [6.675, 6.245, 3.329], [8.488, 1.09, 0.238], [2.308, 6.62, 4.742]], "Ta": [[9.275, 0.436, 7.95], [1.709, 2.5, 9.908], [7.645, 10.862, 0.458], [1.371, 7.033, 0.581], [9.116, 3.928, 6.061], [1.862, 10.791, 3.532], [3.573, 0.384, 7.545], [0.229, 9.57, 6.798], [7.398, 7.826, 2.583], [3.508, 5.12, 5.407], [7.013, 2.489, 0.438], [6.234, 1.281, 5.937], [9.591, 1.701, 3.131]]}}, "structure_relaxed_by_dft": {"cubic_cell_side_angstrom": 11.475, "positions_angstrom": {"Ba": [[2.0, 2.673, 2.838], [5.261, 4.061, 8.418]], "La": [[10.374, 8.971, 1.853], [2.006, 9.612, 9.638], [8.653, 9.76, 5.221], [6.361, 9.885, 8.27], [1.392, 5.81, 8.684], [6.295, 3.852, 3.669], [0.589, 2.365, 6.344], [6.898, 6.518, 5.858], [4.732, 7.966, 10.708], [4.037, 0.413, 0.082], [11.446, 6.832, 4.769], [3.39, 8.458, 6.327], [9.922, 3.786, 9.353], [3.855, 4.517, 0.362], [10.998, 0.532, 0.01], [5.39, 10.925, 3.405], [7.455, 5.995, 11.229], [9.688, 8.278, 9.49], [4.213, 7.29, 3.071]], "O": [[3.19, 5.609, 7.206], [4.815, 10.958, 6.315], [5.254, 4.45, 5.787], [1.018, 5.279, 0.071], [8.176, 4.793, 7.388], [3.175, 6.768, 1.078], [1.628, 0.538, 10.336], [5.284, 5.653, 10.504], [5.239, 1.702, 4.344], [0.082, 2.682, 10.815], [8.1, 3.664, 10.94], [2.109, 10.607, 7.121], [5.999, 7.573, 1.242], [8.705, 7.3, 1.214], [7.397, 7.735, 9.755], [2.212, 3.653, 5.284], [9.076, 7.982, 3.763], [3.378, 9.502, 3.908], [7.478, 2.685, 5.6], [3.205, 0.272, 2.502], [9.708, 2.407, 7.253], [10.341, 8.402, 6.406], [11.359, 9.941, 8.678], [6.292, 8.755, 3.89], [10.42, 6.048, 9.356], [9.533, 11.263, 3.267], [7.982, 2.464, 2.461], [4.139, 11.329, 9.119], [6.051, 3.911, 1.304], [7.096, 11.405, 4.975], [8.717, 10.184, 8.25], [0.12, 8.374, 11.29], [3.397, 9.712, 0.027], [8.418, 4.982, 4.621], [7.352, 0.817, 7.6], [0.82, 9.489, 4.859], [0.708, 10.537, 2.066], [2.246, 1.73, 8.038], [7.179, 8.583, 6.576], [10.512, 11.307, 6.504], [7.595, 9.772, 2.012], [0.613, 3.544, 8.499], [4.794, 1.895, 7.15], [9.841, 1.069, 9.489], [2.736, 2.445, 0.219], [10.972, 1.926, 1.976], [6.189, 0.596, 1.328], [5.665, 2.217, 10.704], [4.305, 8.665, 8.447], [2.922, 4.023, 9.69], [3.94, 4.829, 3.365], [9.305, 10.071, 11.381], [2.298, 7.328, 10.216], [10.858, 4.775, 6.067], [1.297, 8.056, 7.368], [10.134, 2.521, 4.657], [0.515, 7.25, 2.31], [1.449, 0.758, 4.547], [6.309, 10.266, 10.71], [4.687, 6.889, 5.319], [6.602, 6.225, 3.367], [8.481, 1.049, 0.312], [2.205, 6.57, 4.772]], "Ta": [[9.234, 0.497, 7.878], [1.714, 2.502, 9.899], [7.595, 10.799, 0.453], [1.33, 6.988, 0.531], [9.116, 3.945, 5.994], [1.866, 10.72, 3.521], [3.562, 0.417, 7.504], [0.244, 9.641, 6.811], [7.391, 7.772, 2.613], [3.464, 5.089, 5.38], [7.018, 2.466, 0.476], [6.226, 1.332, 5.925], [9.566, 1.634, 3.115]]}}, "run_times": ["melt and quench on the learned potential PET-MAD-S 1.6 (with VASP's single points, to correct its pressure), 6 runs (97 to 102 atoms): 10,922 to 19,873 s each on 4 vCPUs (AMD EPYC).", "r²SCAN+rVV10 relaxation in VASP, 6 runs (97 to 102 atoms): 1,378 to 14,028 s each on 16 vCPUs (AMD EPYC).", "r²SCAN response to a field in VASP, 3 runs (97 to 102 atoms): 2,974 to 3,980 s each on 16 vCPUs (AMD EPYC).", "r²SCAN+rVV10 force constants in VASP, 3 runs (97 to 102 atoms): 1,301 to 1,485 s each on 16 vCPUs (AMD EPYC).", "r²SCAN+rVV10 elastic constants in VASP, 5 runs (97 to 102 atoms): 941 to 5,375 s each on 16 vCPUs (AMD EPYC).", "HSE06 levels in VASP, 3 runs (97 to 102 atoms): 363 to 513 s each on 16 vCPUs (AMD EPYC).", "r²SCAN optical spectrum in VASP, 3 runs (97 to 102 atoms): 952 to 1,289 s each on 16 vCPUs (AMD EPYC, Intel Xeon)."]}